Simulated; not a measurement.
{"formula": "KTaP2O6(P2O7)", "space_group": "P2_12_12_1", "property": "point defect", "of": {"defect": "Cl on O's site", "site": ["O", "4a", 0.0989, 0.399, 0.9158]}, "method": {"name": "HSE06 supercell at one k-point, with the atoms held where r²SCAN left them after a search in PBEsol, and corrected for its size", "program": "VASP 6.6.1, with our DFT code for the band gap and the permittivities, and pydefect 0.10.1 for the correction"}, "notes": ["Charges from +1 to −1 were calculated, in a supercell of 152 atoms whose images lie 11.0 Å apart. There, at one mean-value k-point, away from Γ, VASP relaxed 13 defect structures with PBEsol, and then, with r²SCAN, the best at each charge that the defect held. A relaxation stops, often at its first step in the second functional, once it is predicted to gain under 4 meV more in the first or 8 meV in the second, and that gain is counted. One that runs out of steps may have up to 50 meV left. The size correction (after Kumagai and Oba) uses a static permittivity of 6.5 to 8.0 by axis. Of three sites it is on the one that is lowest at a charge of +1, by 1.29 and 1.85 eV in PBEsol. Its other charges were started only there, and on another site its levels may differ. Of the 13 sites that O has, only three were calculated.", "Only the nearest neighbours are listed, so longer bonds may be left out.", "The remaining notes are on the crystal's structure and ground state.", "In a wide-gap oxide of Ti, V, Nb, Ta, Mo or W, the gap in r²SCAN is typically 0 to 15% below the measured edge of absorption, by our tests.", "With spin–orbit coupling a gap in r²SCAN is usually too narrow, so it needn't be nearer the real one than the gap without."], "caution": "Some of these results are doubtful; see the notes after them.", "structure": {"cell": {"a": 7.072, "b": 8.453, "c": 17.972}, "sites": [["K", "4a", 0.2402, 0.2006, 0.024], ["Ta", "4a", 0.2273, 0.7812, 0.7906], ["P", "4a", 0.0587, 0.7868, 0.073], ["P", "4a", 0.0803, 0.3921, 0.5729], ["P", "4a", 0.0992, 0.8418, 0.3207], ["P", "4a", 0.0984, 0.4005, 0.8344], ["O", "4a", 0.0083, 0.2688, 0.5119], ["O", "4a", 0.0052, 0.8328, 0.8542], ["O", "4a", 0.042, 0.557, 0.5543], ["O", "4a", 0.0523, 0.8414, 0.4], ["O", "4a", 0.0683, 0.3005, 0.2317], ["O", "4a", 0.0833, 0.8321, 0.7022], ["O", "4a", 0.0989, 0.399, 0.9158], ["O", "4a", 0.1168, 0.2394, 0.3828], ["O", "4a", 0.1346, 0.563, 0.7976], ["O", "4a", 0.15, 0.9361, 0.0919], ["O", "4a", 0.185, 0.9974, 0.2905], ["O", "4a", 0.1978, 0.6384, 0.0787], ["O", "4a", 0.2436, 0.7075, 0.2961]], "relaxed_in": "r²SCAN", "starting_structure": "a calculated one from the Materials Project"}, "values": {"host_band_gap_eV": 5.43, "stable_charges": [1, 0, -1], "further_charges_may_be_stable": true, "transition_levels": [{"charges": "+1/0", "above_valence_band_eV": 4.62, "below_conduction_band_eV": 0.81}, {"charges": "0/-1", "above_valence_band_eV": 5.01, "below_conduction_band_eV": 0.42}]}, "ground_state": {"method": "r²SCAN", "program": "our DFT code", "energy_above_hull_meV_per_atom": 0, "magnetic_order": "none"}, "notes_on_the_results": {"notes": ["VASP then ran HSE06 on three of the defect's structures and on the perfect cell, with the atoms held. Those are the states that were stable in r²SCAN or might become so, and the hybrid hasn't tested any other charge. The valence-band top is the perfect cell's highest level, moved by r²SCAN's step from its k-point to the true top, and the gap of 5.4 eV is HSE06's by our DFT code. These values leave out spin–orbit coupling, which narrows the ground state's gap by 0.11 eV.", "As the Fermi level rises through the gap, the defect's charge goes from +1 to 0, then −1. (+1/0) lies 4.62 eV above the valence-band top and 0.81 eV below the conduction-band bottom. (0/−1) lies 5.01 eV above the valence-band top and 0.42 eV below the conduction-band bottom.", "Counting from the valence-band top, the study from r²SCAN's energies, in the same gap, has (+1/0) at 3.90 eV. That study's energy at a charge of 0 isn't plain r²SCAN's, whose self-interaction tends to spread a carrier. The trapped electron's energy is taken from its orbital, as calculated in the same structure without that carrier.", "At a charge of +1, it has 1 P at 1.97 Å, where O had 1 P at 1.46 Å, and lies 0.4 Å off the site. At a charge of 0, with one unpaired electron and 89% of the atoms' spin on one Ta, it has 1 P at 1.97 Å, where O had 1 P at 1.46 Å, and lies 0.5 Å off the site. At a charge of −1, it has 2 P at 2.51 to 3.31 Å, 3 O at 2.81 to 3.04 Å and 2 K at 2.89 to 3.31 Å, where O had 1 P at 1.46 Å, 1 O at 2.55 Å and 2 K at 2.76 to 2.88 Å, and lies 1.4 Å off the site.", "With self-interaction taken out, the study in r²SCAN traps an electron 1.54 eV from the conduction-band bottom, at a charge of 0. Methods can differ by half an eV or more on such a carrier, even on one structure.", "No starting structure put a second electron into the first one's distortion, so a state with two may lie lower than any here, which would deepen its level or add one.", "In the study in r²SCAN, the last electron at a charge of −1 is bound hardly more deeply, if at all, than one that traps itself in the perfect crystal, which gains 0.95 eV with its self-interaction avoided. So it may belong or pass to the host, and that charge may not be stable. In such a compound of Ta, HSE06's gap may be too wide as well as too narrow, and the levels' depths err with it.", "The remaining notes are on the crystal's structure and ground state.", "The ground state's band edges weren't searched for again with spin–orbit coupling, so its gap with that may be too wide."], "on_the_method": {"known_error": "Twenty donors' levels were 0.13 eV from measured ones on average, but the eight deeper than 0.1 eV were 0.3 off and the worst 1.2."}}, "run_times": {"this_property": ["Our DFT code, HSE06 single point with band energies (76 atoms, 9 k-points, bands at 1 k-point): 7.1 min on 32 vCPUs (AMD EPYC).", "Our DFT code, r²SCAN single point with band energies (76 atoms, 16 k-points, bands at 4 k-points): 94 s on 16 vCPUs (Intel Xeon).", "Our DFT code, r²SCAN DFPT Γ-point phonons, permittivity and Born charges with their ground state (76 atoms, 8 k-points, further k-points of its own for the field's response): 23 min on 16 vCPUs (Intel Xeon).", "pydefect, finite-size charge corrections, 21 runs: 2 to 3 s each on 4 vCPUs, summing to 51 s.", "Its runs, timed or not, include those on the perfect crystal, and the semilocal search for the defect's structures."]}}